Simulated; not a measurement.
{"reaction": "[Ge(OH)₅]⁻ + 2 H⁺ + 2 e⁻ ⇌ [Ge(OH)₃]⁻ + 2 H₂O", "what": "Reduction of Ge(IV) with only water's ligands, at a net charge of −1, to Ge(II), with a proton for each electron", "about": "An equilibrium in water at 25 °C and infinite dilution, of the sort that decides what wet etches, cleans and polishes dissolve and keep in solution. A complex here has one central atom, and is given in its lowest form found, with whatever number of bound waters that has. Ions and ligands are crossed to fill series, so many of these species would really precipitate, polymerise or react further, or form too slowly to be seen, and none of that is considered.", "series": ["Reduction of M(IV) with only water's ligands, at a net charge of −1, to M(II), with a proton for each electron", "Reduction of Ge(IV) with only water's ligands, at a net charge of q, to Ge(II), with a proton for each electron"], "method": {"solvent": "There are two models of the water, both inside a continuum. The fuller one gives each solute 12 explicit outer waters, beyond any that are bound to its centre. The other has no outer waters. The continuum has no hydrogen bonds, and hydrates small or highly charged ions too weakly, so without outer waters a reaction that neutralises charge is often too favourable by many powers of ten.", "structures": "The learned potential OrbMol-v2, with a cheap continuum and corrections from DFT, searched the number of bound waters, the donors, the protons' places, the shape and the conformation. The lowest forms were then relaxed in B3LYP-D4 by PySCF, in C-PCM water with SMD's radii, with def2-SVP on H to F, def2-TZVP on heavier atoms (less the main groups' f functions), and diffuse functions on N, chalcogens and halogens. They were ranked by their free energy in ωB97M-V, the main method, less 8 kJ/mol for each bound water, which is our estimate of its gain from outer waters. The lowest was given outer waters, as were any close second and any likely form with one or two more bound waters, which may last only among outer ones. The lowest of those was then taken, by that method and the potential's vibrations, or by DFT's own where those were in doubt. It's used in every method. The model with no outer waters uses the form from which that cluster was begun, which needn't be its own lowest. Except under its clusters, a species is described below as it is with no outer waters.", "outer_waters": "The learned potential searched about 250 arrangements of the outer waters on that form, and B3LYP-D4 relaxed the whole of the likeliest cluster in which the solute keeps its protons and ligands. Its vibrations are from one-sided differences of DFT's forces, less the potential's estimate of their anharmonic error. A solute X has the chemical potential of X(H₂O)₁₂, less that of (H₂O)₁₂ at a twelfth of the liquid's concentration. One minimum so stands for the liquid's many arrangements. Bound waters may come off as it relaxes, which leaves more than 12 outer ones, and those further ones are subtracted at water's own chemical potential. The solute's conformation isn't searched again among the waters, so it may keep an inner hydrogen bond that they would really open. A free ligand, or an ion with only water's ligands, usually has the mean of two or three independent searches. Any CCSD(T) value with outer waters is ωB97M-V's, plus what CCSD(T) changes in the reaction without them, in which each proton is for this counted as H₃O⁺ less H₂O. There is none if a species has another form among the waters.", "free_energies": "All methods share the terms for nuclear motion: a rigid rotor with B3LYP-D4's unscaled harmonic vibrations, from differences of its forces, with Grimme's free-rotor entropy for modes under about 100 cm⁻¹. Small imaginary wavenumbers, which waters' nearly free turns often give, count as real. The terms include the spin's multiplicity and the symmetry number, which for a complex and its clusters is that of its donors on the nearest ideal polyhedron, halved if it's chiral and its ligand isn't. A linear complex has the whole molecule's, if that is larger. Other forms, conformers and orbital degeneracy aren't counted. Solutes are at 1 mol/L, and water is the pure liquid.", "energies": "Final energies are single points by PySCF, in the def2-TZVPD basis with density fitting, in SMD's continuum of water at 25 °C, with SMD18's radii for Br and I and at least 2 Å for each metal. Elements past Kr have def2's scalar-relativistic core potentials, and there is no other relativity, no spin–orbit coupling and no counterpoise correction. The second continuum is C-PCM, with 1.2 times the van der Waals radii (1.32 Å for H, and at least 2.4 Å for metals) and no surface tensions. The values in a vacuum are on the same structures. There most ions with two or more negative charges don't bind their last electrons, which only the basis holds in. CCSD(T) is a composite estimate of its basis limit in a vacuum, with ωB97M-V's solvation energy added: Hartree–Fock in quadruple zeta, MP2's correlation extrapolated from triple and quadruple zeta (both by PySCF), and Psi4's DLPNO-CCSD(T) less its local MP2 in triple zeta, with its normal cut-offs, but for a tight one on pairs and looser ones on triples. The bases are jun-cc-pV(n+d)Z for H, B to F and Al to Cl, cc-pwCVnZ for the d block, and aug-cc-pwCVnZ less its highest diffuse shell for the heavier p block, with core potentials from Cu on. The d block's outer cores and the heavier p block's d shells are correlated, and other cores are frozen. On 14 small reactions of ours, the local approximation was 0.014 eV (0.6% of their mean size) from canonical CCSD(T) on average, and at most 0.04 eV (3%), and bound every complex a little too weakly.", "water": "With outer waters, a water molecule's chemical potential is the step from (H₂O)₁₂ to (H₂O)₁₃, by the means of about 16 searches of each. Without them, it's that of one molecule in the continuum, at 55.34 mol/L.", "electrons": "The electron is at the standard hydrogen electrode, with H₂ gas at 1 bar calculated in the same method.", "properties": "Charges, spins and Wiberg's bond orders are of ωB97M-V's orbitals in SMD, in intrinsic atomic orbitals that are built on the free atoms' Hartree–Fock orbitals. The frontier levels are that calculation's too, where the lowest empty one is often a diffuse state, and the dipole is about the centre of mass.", "tests": "Of 464 species that were searched again with twice the starts, 13 came out over 14 kJ/mol lower with outer waters, which is 2.5 powers of ten in a constant, and 13 as much higher. The largest fall was 25 kJ/mol. Of 925 searches of outer waters on ions that had several, 1 ended over 25 kJ/mol above their middle one, or the lower of two. Such a stray is left out, but wouldn't be noticed in a complex with a ligand, which nearly always has only one. In 189 reactions with no outer waters, ωB97M-V/def2-QZVPPD was 2.9 kJ/mol from the main method on average (4.2% of their free energies' mean size). In 189 reactions with no outer waters, ωB97M-V by Psi4 was 0.9 kJ/mol from the main method on average (1.3% of their free energies' mean size).", "runs": "The runs below include those on rival forms, whose warnings needn't apply to the forms that are used."}, "results": [{"model": "with 12 outer waters", "equation": "[Ge(OH)₅]⁻ + 2 H⁺ + 2 e⁻ ⇌ [Ge(OH)₃]⁻ + 2 H₂O", "known_error": "Against 76 potentials that were measured, or follow from measured constants, ωB97M-V's values with 12 outer waters were 0.20 V off on average (34% of their mean size), with a mean error of +0.12. The other methods' average misses were: PBE0-D3(BJ) 0.19, r²SCAN-D4 0.31, CCSD(T) 0.08 (on 12). Between like-charged cases that differ only in the ion or the ligand, the 104 changes were off by 35% of their measured mean size, and 96% of the 83 of 0.2 V or more had the right sign. Within one oxidation state, the 46 changes were off by 14% of their measured mean size, and 100% of the 35 of 0.2 V or more had the right sign. The check of ωB97M-V, whose marks were 0.3 V, 50% and 85%, was passed. For the 6 with this case's charges, the mean error was +0.17, with a standard deviation of 0.39. For the 47 with only water's ligands, the mean error was +0.14, with a standard deviation of 0.27. Too few have this ion to give an error for those.", "scatter": "Independent searches of one solute's outer waters scatter by about 6 kJ/mol, which here is a standard deviation of about 0.02 in the value.", "standard potential against the hydrogen electrode, in V": {"ωB97M-V": -0.27, "PBE0-D3(BJ)": -0.19, "r²SCAN-D4": -0.34, "CCSD(T)": -0.21}, "agreement": "The 4 methods agree in sign, and span 0.15, or 56% of ωB97M-V's value. They share the structures and the model of the water, whose errors aren't in that spread."}, {"model": "with no outer waters", "equation": "[Ge(OH)₅]⁻ + 2 H⁺ + 2 e⁻ ⇌ [Ge(OH)₃]⁻ + 2 H₂O", "known_error": "Against 76 potentials that were measured, or follow from measured constants, ωB97M-V's values with no outer waters were 0.47 V off on average (83% of their mean size), with a mean error of +0.43. The other methods' average misses were: PBE0-D3(BJ) 0.36, r²SCAN-D4 0.27, LC-ωPBE-D3(BJ) 0.44, CCSD(T) 0.29 (on 12). Between like-charged cases that differ only in the ion or the ligand, the 104 changes were off by 29% of their measured mean size, and 99% of the 83 of 0.2 V or more had the right sign. Within one oxidation state, the 46 changes were off by 18% of their measured mean size, and 100% of the 35 of 0.2 V or more had the right sign. The check of ωB97M-V, whose marks were 0.3 V, 50% and 85%, was missed. For the 6 with this case's charges, the mean error was +0.29, with a standard deviation of 0.45. For the 47 with only water's ligands, the mean error was +0.43, with a standard deviation of 0.37. Too few have this ion to give an error for those.", "standard potential against the hydrogen electrode, in V": {"ωB97M-V": -0.14, "PBE0-D3(BJ)": -0.11, "r²SCAN-D4": -0.24, "LC-ωPBE-D3(BJ)": -0.21, "CCSD(T)": -0.07}, "agreement": "The 5 methods agree in sign, and span 0.17, or 121% of ωB97M-V's value. They share the structures and the model of the water, whose errors aren't in that spread.", "in_another_continuum": {"ωB97M-V in C-PCM": -0.15}}], "change_per_unit_of_pH_V": -0.059, "free_energy's_parts_kJ_per_mol, with H₂ as the reductant": {"ωB97M-V energy in a vacuum": 101.5, "ωB97M-V SMD solvation": -57.4, "B3LYP-D4 nuclear motion, with spin and symmetry": -17.9, "total with no outer waters": 26.1, "ωB97M-V change to the model with outer waters": 26.3, "total with 12 outer waters": 52.5}, "species": [{"species": "[Ge(OH)₅]⁻", "spin": "singlet", "coordination_number": 5, "shape": "trigonal bipyramidal", "bonds_to_the_centre": [{"donor": "OH", "B3LYP-D4_lengths_Å": [1.829, 1.829, 1.833, 1.875, 1.911], "ωB97M-V_bond_orders": [0.68, 0.67, 0.67, 0.6, 0.57]}], "ωB97M-V_charges_e": {"Ge": 1.7, "OH, on average": -0.54}, "most_positive_proton": {"on": "O", "ωB97M-V_charge_e": 0.395, "B3LYP-D4_bond_length_Å": 0.97}, "ωB97M-V_levels_eV": {"highest filled": -10.426, "lowest empty": 0.683}, "ωB97M-V_dipole_D": 5.75, "ωB97M-V_SMD_solvation_energy_kJ_per_mol": -310.9, "CCSD_T1_diagnostic": 0.0137, "B3LYP-D4_zero_point_energy_kJ_per_mol": 178.2, "B3LYP-D4_symmetric_stretch_of_the_bonds_to_the_centre_cm⁻¹": 607, "symmetry_number": 6, "searched": {"relaxations by the learned potential": 264, "constitutions ranked by DFT": 7, "forms that DFT began to relax": 7}, "other_forms": [{"form": "[GeO(OH)₃]⁻", "spin": "singlet", "shape": "tetrahedral", "donors": {"OH": 3, "O": 1}, "free_energy_above_it_with_no_outer_waters_kJ_per_mol": {"ωB97M-V": 12.7, "PBE0-D3(BJ)": 8.2, "r²SCAN-D4": 15.8, "LC-ωPBE-D3(BJ)": 8.3}}], "B3LYP-D4_harmonic_wavenumbers_cm⁻¹": "111 138 225 265 279 282 290 318 325 371 387 402 451 548 607 615 623 852 880 926 936 964 3790 3791 3799 3803 3813", "B3LYP-D4_atoms_Å": "Ge 0.000 0.000 0.000; O -0.708 1.063 -1.310; O -1.734 -0.673 0.233; O 0.609 -1.673 -0.435; O 1.735 0.774 -0.206; O 0.049 0.528 1.751; H 0.909 0.938 1.934; H -1.739 -1.343 0.931; H 1.571 -1.643 -0.551; H -0.021 1.658 -1.644; H 2.066 0.664 -1.109", "its_clusters_with_outer_waters": [{"hydrogen_bonds_given_to_the_outer_waters": 5, "hydrogen_bonds_taken_from_them": 7, "ωB97M-V_charge_on_them_e": -0.33, "B3LYP-D4_bonds_to_the_centre_Å": {"OH": [1.814, 1.826, 1.83, 1.887, 1.918]}, "ωB97M-V_chemical_potential_less_that_with_no_outer_waters_kJ_per_mol": -2.9}, {"hydrogen_bonds_given_to_the_outer_waters": 3, "hydrogen_bonds_taken_from_them": 6, "ωB97M-V_charge_on_them_e": -0.33, "B3LYP-D4_bonds_to_the_centre_Å": {"OH": [1.812, 1.829, 1.837, 1.879, 1.902]}, "ωB97M-V_chemical_potential_less_that_with_no_outer_waters_kJ_per_mol": -7.5}, {"hydrogen_bonds_given_to_the_outer_waters": 5, "hydrogen_bonds_taken_from_them": 6, "ωB97M-V_charge_on_them_e": -0.28, "B3LYP-D4_bonds_to_the_centre_Å": {"OH": [1.824, 1.827, 1.827, 1.871, 1.932]}, "ωB97M-V_chemical_potential_less_that_with_no_outer_waters_kJ_per_mol": 8.0}], "the_first_cluster's_B3LYP-D4_atoms_Å": "Ge 0.000 0.000 0.000; O -0.853 1.415 -0.749; O -1.699 -0.781 0.252; O 0.487 -1.413 -1.057; O 1.729 0.810 -0.186; O 0.252 -0.045 1.808; H 1.165 0.183 2.066; H -1.651 -1.587 0.807; H 1.329 -1.238 -1.521; H -0.248 2.066 -1.176; H 2.163 0.536 -1.021; O -2.822 1.419 -2.575; H -2.141 1.442 -1.848; H -3.266 2.279 -2.552; O -1.134 0.330 -4.505; H -1.106 -0.566 -4.084; H -1.764 0.825 -3.933; O 2.636 -0.299 -2.589; H 2.228 0.323 -3.242; H 3.574 -0.362 -2.819; O -1.206 -2.063 -3.127; H -0.583 -1.868 -2.385; H -2.087 -1.875 -2.728; O -1.740 -2.917 2.148; H -1.800 -2.182 2.805; H -2.608 -3.346 2.172; O -3.439 0.643 1.739; H -4.311 0.253 1.582; H -2.824 0.148 1.131; O 0.547 3.347 -2.196; H 0.898 2.756 -2.899; H 1.287 3.493 -1.567; O 1.263 1.465 -4.134; H 1.604 1.751 -4.995; H 0.374 1.044 -4.317; O -1.694 -0.570 3.636; H -0.929 -0.343 3.050; H -2.443 -0.130 3.180; O 3.151 0.493 2.061; H 2.770 0.634 1.154; H 3.359 1.383 2.383; O -3.481 -1.191 -1.735; H -3.499 -0.291 -2.120; H -2.852 -1.081 -0.974; O 2.325 3.421 -0.055; H 2.121 2.445 -0.042; H 3.282 3.477 -0.192"}, {"species": "[Ge(OH)₃]⁻", "spin": "singlet", "coordination_number": 3, "shape": "trigonal pyramidal", "bonds_to_the_centre": [{"donor": "OH", "B3LYP-D4_lengths_Å": [1.905, 1.911, 1.927], "ωB97M-V_bond_orders": [0.68, 0.67, 0.65]}], "ωB97M-V_charges_e": {"Ge": 0.75, "OH, on average": -0.58}, "most_positive_proton": {"on": "O", "ωB97M-V_charge_e": 0.376, "B3LYP-D4_bond_length_Å": 0.969}, "ωB97M-V_levels_eV": {"highest filled": -7.927, "lowest empty": 1.351}, "ωB97M-V_dipole_D": 6.01, "ωB97M-V_SMD_solvation_energy_kJ_per_mol": -306.7, "CCSD_T1_diagnostic": 0.0161, "B3LYP-D4_zero_point_energy_kJ_per_mol": 98.7, "B3LYP-D4_symmetric_stretch_of_the_bonds_to_the_centre_cm⁻¹": 517, "symmetry_number": 3, "searched": {"relaxations by the learned potential": 264, "constitutions ranked by DFT": 6, "forms that DFT began to relax": 7}, "B3LYP-D4_harmonic_wavenumbers_cm⁻¹": "101 160 179 243 260 277 446 476 517 800 808 852 3792 3799 3801", "B3LYP-D4_atoms_Å": "Ge 0.000 0.000 0.000; O 1.073 0.090 -1.598; O 0.769 1.584 0.725; O -1.427 1.077 -0.674; H -2.177 0.505 -0.898; H 1.555 1.354 1.243; H 1.187 -0.807 -1.947", "its_clusters_with_outer_waters": [{"hydrogen_bonds_given_to_the_outer_waters": 3, "hydrogen_bonds_taken_from_them": 5, "ωB97M-V_charge_on_them_e": -0.35, "B3LYP-D4_bonds_to_the_centre_Å": {"OH": [1.888, 1.905, 1.926]}, "ωB97M-V_chemical_potential_less_that_with_no_outer_waters_kJ_per_mol": 14.7}, {"hydrogen_bonds_given_to_the_outer_waters": 3, "hydrogen_bonds_taken_from_them": 5, "ωB97M-V_charge_on_them_e": -0.34, "B3LYP-D4_bonds_to_the_centre_Å": {"OH": [1.887, 1.919, 1.942]}, "ωB97M-V_chemical_potential_less_that_with_no_outer_waters_kJ_per_mol": 4.1}, {"hydrogen_bonds_given_to_the_outer_waters": 3, "hydrogen_bonds_taken_from_them": 5, "ωB97M-V_charge_on_them_e": -0.34, "B3LYP-D4_bonds_to_the_centre_Å": {"OH": [1.889, 1.903, 1.936]}, "ωB97M-V_chemical_potential_less_that_with_no_outer_waters_kJ_per_mol": 3.6}], "the_first_cluster's_B3LYP-D4_atoms_Å": "Ge 0.000 0.000 0.000; O 0.852 -0.494 -1.656; O 1.426 1.065 0.679; O -0.829 1.521 -0.751; H -1.621 1.214 -1.240; H 1.936 0.525 1.324; H 1.404 -1.293 -1.505; O 2.407 -2.773 -0.942; H 2.007 -2.894 -0.052; H 2.174 -3.576 -1.432; O 1.203 -2.786 1.583; H 0.379 -2.307 1.370; H 0.923 -3.585 2.057; O 2.923 2.842 -0.690; H 3.217 3.474 -0.018; H 2.379 2.179 -0.187; O -1.105 -1.125 -3.407; H -0.356 -0.944 -2.773; H -1.205 -2.088 -3.410; O -3.891 0.947 2.225; H -3.670 0.684 3.131; H -3.672 0.160 1.674; O 0.350 2.732 2.577; H -0.572 2.846 2.244; H 0.777 2.199 1.858; O -3.171 -1.125 0.527; H -3.484 -2.033 0.663; H -2.195 -1.172 0.606; O -2.090 2.880 1.272; H -2.729 2.223 1.628; H -1.654 2.414 0.512; O 0.752 0.755 4.411; H -0.064 0.245 4.522; H 0.513 1.492 3.790; O -3.095 0.215 -2.005; H -2.454 -0.316 -2.533; H -3.230 -0.305 -1.187; O 1.831 1.211 -3.507; H 1.443 0.886 -4.332; H 1.488 0.590 -2.811; O 2.560 -0.561 2.728; H 1.928 -0.165 3.372; H 2.132 -1.390 2.431"}], "run_times": ["a search by a learned potential (OrbMol-v2, with a cheap continuum), with single points by B3LYP-D4 in C-PCM water in PySCF, 3 runs (3 to 11 atoms): 18 to 78 s each on 8 vCPUs (AMD EPYC, Intel Xeon).", "relaxation of the likeliest forms by B3LYP-D4 in C-PCM water, in PySCF, 4 runs (3 to 11 atoms): 17 to 216 s each on 4 vCPUs (AMD EPYC).", "a search by a learned potential (OrbMol-v2, with a cheap continuum), with single points and forces by B3LYP-D4 in C-PCM water in PySCF, 2 runs (10 to 14 atoms): 77 to 85 s each on 8 vCPUs (Intel Xeon).", "relaxation of the likeliest forms by B3LYP-D4 in C-PCM water, in PySCF (14 atoms): 85 s on 8 vCPUs (Intel Xeon).", "vibrations by B3LYP-D4 in C-PCM water, in PySCF, 5 runs (2 to 11 atoms): 5 to 200 s each on 4 vCPUs (AMD EPYC).", "def2-TZVPD single points in PySCF, in four functionals in SMD water, and in ωB97M-V also in C-PCM and a vacuum, 8 runs (2 to 11 atoms): 5 to 176 s each on 4 vCPUs (AMD EPYC, Intel Xeon).", "a search for forms with more bound waters by a learned potential (OrbMol-v2, with a cheap continuum), with single points by B3LYP-D4 in C-PCM water in PySCF, 2 runs (10 to 14 atoms): 29 to 30 s each on 8 vCPUs (AMD EPYC).", "a search of outer waters by a learned potential (OrbMol-v2, with a cheap continuum), 6 runs (43 to 47 atoms): 368 to 817 s each on 32 vCPUs (AMD EPYC, Intel Xeon).", "relaxation with outer waters by B3LYP-D4 in C-PCM water, in PySCF, 6 runs (43 to 47 atoms): 436 to 612 s each on 16 vCPUs (AMD EPYC, Intel Xeon).", "vibrations with outer waters by B3LYP-D4 in C-PCM water, in PySCF, 9 runs (43 to 47 atoms): 1,013 to 1,769 s each on 32 vCPUs (AMD EPYC, Intel Xeon).", "def2-TZVPD single points in PySCF, in three functionals in SMD water, 6 runs (43 to 47 atoms): 434 to 766 s each on 16 vCPUs (AMD EPYC, Intel Xeon).", "relaxation by B3LYP-D4 in C-PCM water, in PySCF (2 atoms): 17 s on 4 vCPUs (AMD EPYC)."]}